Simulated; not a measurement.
{"formula": "CsSr2Nb3O10", "space_group": "P4/mmm", "property": "effective masses", "method": {"name": "r²SCAN without spin–orbit coupling or phonons, as the bare bands' conductivity masses, averaged over each edge's carriers at 300 K", "program": "The DFT code and BoltzTraP2 26.3.1", "known_error": "We have no test on bands as narrow as its holes', whose masses depend strongly on the functional, and whose real carriers often hop as small polarons, while in our tests the electrons' masses of 12 semiconductors were 8% off HSE06's."}, "notes": ["A carrier's mass is the harmonic mean over directions.", "The distance to the next band is the least at one k-point, among the states within 0.1 eV of the edge.", "Values are capped at 50 mₑ. A heavier mass is only rough, and the interpolation's noise can make it far too light.", "The remaining notes are on the crystal's structure and ground state.", "The gap in r²SCAN is typically 20 to 30% too narrow, by our tests."], "structure": {"cell": {"a": 3.944, "c": 15.415}, "sites": [["Cs", "1a", 0, 0, 0], ["Sr", "2g", 0, 0, 0.3562], ["Nb", "1d", 0.5, 0.5, 0.5], ["Nb", "2h", 0.5, 0.5, 0.2178], ["O", "2e", 0, 0.5, 0.5], ["O", "2h", 0.5, 0.5, 0.1036], ["O", "2h", 0.5, 0.5, 0.3736], ["O", "4i", 0, 0.5, 0.2443]], "relaxed_in": "r²SCAN", "starting_structure": "a calculated one from the Materials Project"}, "values": {"electron_mass_mₑ": 0.46, "electron_masses_by_direction_mₑ": {"in the ab plane": 0.3, "along c": "over 50"}, "electron_density_of_states_mass_mₑ": 0.89, "effective_density_of_conduction_states_at_300_K_per_cm3": 2.1e+19, "conduction_bottom_at": "Γ", "distance_to_the_next_conduction_band_eV": 0.51, "hole_mass_mₑ": 3.4, "hole_masses_by_direction_mₑ": {"in the ab plane": 2.3, "along c": "over 50"}, "hole_density_of_states_mass_mₑ": 7.2, "effective_density_of_valence_states_at_300_K_per_cm3": 4.8e+20, "valence_top_at": "A", "distance_to_the_next_valence_band_eV": 0.0}, "ground_state": {"method": "r²SCAN", "program": "dft", "energy_above_hull_meV_per_atom": 0, "magnetic_order": "none"}, "notes_on_the_results": {"notes": ["Electrons, whose edge lies at Γ: 0.30 mₑ in the ab plane and over 100000 along c, with a harmonic mean of 0.46. Their density-of-states mass, with all bands and valleys, is 0.89 mₑ. At the edge's own wavevector, the next band lies 0.53 eV higher. Among the states within 0.1 eV of the edge, that vertical distance falls to about 0.51 eV.", "Holes, whose edge lies at A: 2.33 mₑ in the ab plane and 53 along c, with a harmonic mean of 3.43. Their density-of-states mass, with all bands and valleys, is 7.15 mₑ. Two bands meet at the edge."]}, "run_times": {"this_property": ["r²SCAN single point with band energies (16 atoms, 32 k-points, bands at 40 k-points): 18 s on 4 vCPUs (AMD EPYC).", "r²SCAN single point with band energies, 5 runs (16 atoms, 32 k-points): from 10 s (bands at 93 k-points) to 22 s (bands at 320 k-points) on 16 vCPUs (AMD EPYC), summing to 73 s.", "BoltzTraP2, band interpolation and Boltzmann transport (16 atoms, 6 bands, 524 irreducible k-points): 19 s on 4 vCPUs (AMD EPYC).", "Together these used 22 vCPU-minutes."]}}